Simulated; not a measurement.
{"material": "amorphous SiO₂/largely crystalline HfO₂ with an oxide layer of 75% Eu and 25% U", "family": "dipole layers between amorphous silica and largely crystalline hafnia", "design": {"dopant": "Eu", "codopant": "U", "share": 25}, "added_cations_1e14_per_cm2": {"Eu": 5.44, "U": 1.81}, "method": "Learned potentials made this structure. NEP89 quenched the two films, and PET-MAD relaxed them, and then, with every mass set to 25 u, melted the middle of the stack at 5000 K, held it at 3200 K for 4.5 ps, cooled it to 1400 K in 9 ps and then to 100 K, and relaxed it. r²SCAN in VASP at 420 eV (PAW, Γ point, dipole correction) then relaxed it for up to 12 steps, towards 0.12 eV/Å. Atoms tagged 0 stayed where the potentials put them, and those tagged 2 moved as one body. A threshold shift is the vacuum step of a blank, which is the same stack with a layer of HfO₂, less this stack's. The learned potential is poor for open 4f shells, so it melted Y in place of Eu, and only the DFT relaxation tells the two apart. There Eu is trivalent, with its 4f electrons held in the core, so their levels are left out of the gap. Our DFT code has no PAW file of Eu, Gd or Yb with 4f in the core, so VASP calculated these cells. The undoped ones are our DFT code's.", "check_against_measurements": "This method missed its check: for six elements, differences between mean shifts were 0.32 V off, where 0.25 was allowed and predicting no change gives 0.44. That supports a large change's direction, and not its size. The other quantities are unchecked. No measured shift was compared for Eu. No measured shift was compared for U.", "limits": "There is no silicon channel, gate metal or fixed charge, and the layer was put at the interface by hand. The potentials have no explicit long-range electrostatics. PET-MAD's energies favour large dipoles more than r²SCAN's do, so it probably exaggerates differences between layers. The slab's free faces can set its gap. The melt's height is fixed by an assumed volume for each oxide, which the added thickness mostly repeats.", "note": "This is one small glass. Its step scatters from glass to glass by 0.6 to 1.2 V, depending on the layer, so only the mean of many is a prediction. A state's shares are of its weight inside VASP's PAW spheres, and another division would give other shares.", "zero_of_the_shifts": "The blank only adds HfO₂ to HfO₂, which should shift nothing, yet its vacuum step lies 0.26 ± 0.05 V from that of the stack with no layer, for an unknown cause. So the zero of these shifts is unsure by about that much, and those from the blank were mostly more negative than the measured ones.", "threshold_shift_of_all_cells_V": {"mean": -0.337, "standard_error": 0.071, "cells": 123, "mean_from_the_stack_with_no_layer": -0.099}, "r2SCAN": {"vacuum_step_hafnia_less_silica_eV": -1.405, "slab_gap_eV": 1.634, "highest_filled_state_shares": {"O": 0.93, "Si": 0.01, "Hf": 0.0, "Eu": 0.05, "U": 0.01}, "lowest_empty_state_shares": {"O": 0.04, "Si": 0.0, "Hf": 0.0, "Eu": 0.0, "U": 0.96}, "threshold_shift_V": -0.218, "largest_force_left_eV_per_angstrom": 0.077, "dopants": {"Eu": {"effective_coordination_number": 5.77, "oxygen_bond_angstrom": 2.32, "share_of_its_oxygens_on_Si": 0.43, "share_of_its_oxygens_on_Hf": 0.63}, "U": {"effective_coordination_number": 4.02, "oxygen_bond_angstrom": 1.975, "share_of_its_oxygens_on_Si": 0.12, "share_of_its_oxygens_on_Hf": 0.5}}, "Si_O_Si_bridges": 40, "oxygens_on_one_Si": 16, "O_O_bonds": 0}, "structure_from_the_learned_potentials": {"cell_angstrom": [10.5, 10.5, 29.0], "elements": "O Si O Si O O O Si Si Si Si O O O O O O O Si O O O O O O O O Si Si O O O Si Si Si Si O O O O O Si O Si Si O O Si O O O Si Si Si O O Si O O O O O O O O O O Si Si O O Si O O O O Hf O Hf O Hf O O O O O O O Hf O O O O Hf O Hf Hf Hf Hf Hf O O O O O O O O Hf Hf O O O O O O O O Hf Hf O O Hf O Hf O O Hf O Hf O Hf O O Hf O Hf O Hf Hf O Hf O O Eu O O O O Eu Eu O U O O O O Eu O O O O Eu O U O Eu", "tags": "11100011011101111000110011011101001011001111000111100000000100000100000112211211111112122112122122112222121111211122211212222222211211212212112211111111111111111111111", "positions_angstrom": [[7.136, 4.848, 16.076], [7.33, 2.006, 13.973], [7.067, 2.317, 9.806], [8.991, 2.382, 6.105], [5.299, 9.043, 7.004], [9.316, 6.219, 5.019], [6.94, 6.924, 14.002], [10.24, 10.358, 10.118], [4.609, 7.704, 7.587], [0.386, 6.276, 12.815], [6.476, 2.602, 11.26], [3.112, 1.269, 10.667], [9.418, 9.768, 7.366], [10.0, 0.138, 11.68], [7.028, 5.493, 9.478], [4.442, 9.736, 12.176], [4.327, 5.116, 9.369], [3.86, 3.095, 7.892], [1.38, 1.75, 6.464], [6.755, 5.609, 5.011], [10.019, 7.668, 12.987], [4.671, 7.885, 9.149], [10.026, 8.776, 5.018], [5.055, 3.831, 5.752], [5.436, 1.482, 11.725], [9.13, 0.797, 9.363], [8.08, 2.36, 7.459], [5.63, 5.368, 10.339], [0.468, 4.786, 10.206], [0.877, 5.942, 11.3], [10.437, 7.407, 7.217], [7.714, 2.413, 12.346], [5.292, 5.45, 5.685], [2.692, 6.386, 6.036], [2.557, 0.764, 9.197], [8.342, 5.941, 8.645], [9.818, 5.082, 13.252], [9.741, 5.47, 9.339], [0.071, 2.704, 6.377], [8.96, 0.892, 5.4], [1.813, 4.363, 9.368], [0.334, 0.811, 15.632], [10.471, 3.445, 10.932], [3.989, 0.798, 11.981], [9.948, 10.167, 5.868], [8.339, 5.241, 7.204], [8.464, 3.611, 5.186], [7.771, 1.39, 8.707], [7.394, 9.055, 12.297], [0.28, 2.348, 16.199], [7.503, 0.409, 14.097], [4.161, 2.634, 6.37], [5.199, 0.071, 7.519], [8.218, 5.172, 5.585], [0.951, 0.298, 5.866], [2.693, 2.35, 5.698], [10.4, 7.28, 5.586], [2.547, 5.174, 7.129], [3.906, 0.121, 8.497], [9.973, 8.794, 9.723], [8.208, 7.57, 8.485], [5.4, 6.366, 7.052], [3.919, 6.022, 5.002], [6.625, 0.3, 8.227], [1.715, 1.569, 8.027], [1.301, 10.387, 9.705], [4.995, 1.237, 6.393], [9.597, 8.398, 8.216], [3.162, 4.442, 8.457], [3.12, 7.67, 6.93], [1.366, 6.71, 5.184], [3.318, 1.092, 14.999], [8.559, 2.87, 14.591], [1.821, 9.703, 23.994], [1.822, 6.205, 23.998], [8.761, 8.652, 15.032], [4.235, 4.412, 19.85], [1.819, 2.703, 23.995], [9.108, 9.524, 13.142], [0.232, 4.502, 18.244], [3.637, 0.691, 19.674], [2.229, 5.085, 16.742], [5.162, 4.253, 18.034], [5.243, 7.66, 18.078], [3.069, 2.88, 19.503], [4.226, 4.455, 21.985], [7.876, 7.137, 16.858], [9.476, 4.461, 21.984], [2.972, 7.954, 23.57], [5.101, 9.703, 20.425], [0.112, 9.6, 20.378], [9.479, 7.953, 21.985], [3.544, 2.447, 15.902], [2.968, 0.954, 23.567], [6.747, 0.956, 22.181], [1.427, 6.346, 18.125], [0.386, 9.703, 22.465], [5.637, 6.205, 22.469], [4.306, 7.913, 19.834], [10.274, 0.932, 19.676], [9.473, 0.96, 21.982], [1.501, 4.455, 22.18], [9.512, 9.707, 23.933], [9.51, 2.708, 23.934], [8.298, 6.254, 19.765], [9.514, 6.205, 23.94], [5.651, 2.908, 20.363], [4.986, 1.058, 18.386], [4.23, 8.918, 16.842], [9.536, 4.585, 19.871], [6.751, 4.456, 22.179], [5.892, 2.596, 14.296], [10.497, 2.784, 20.386], [4.388, 7.868, 15.121], [4.222, 0.955, 21.984], [7.073, 6.205, 23.998], [4.263, 9.706, 23.942], [3.257, 1.32, 13.363], [5.373, 3.599, 15.952], [8.218, 0.956, 23.566], [3.274, 9.357, 18.735], [4.263, 6.202, 23.938], [8.222, 7.954, 23.569], [1.506, 7.954, 22.179], [2.969, 4.453, 23.569], [7.07, 2.707, 23.996], [6.753, 7.954, 22.18], [5.633, 2.706, 22.468], [7.072, 9.704, 23.995], [6.702, 2.122, 18.756], [1.555, 1.035, 18.789], [5.634, 9.704, 22.47], [8.072, 8.964, 18.954], [10.021, 10.436, 16.742], [0.383, 2.705, 22.465], [5.463, 6.175, 20.3], [8.22, 4.456, 23.568], [1.497, 0.954, 22.178], [3.03, 6.325, 15.264], [0.385, 6.206, 22.469], [0.325, 6.229, 20.292], [9.531, 7.855, 19.864], [4.228, 7.96, 21.988], [4.26, 2.704, 23.937], [6.719, 5.933, 18.264], [5.528, 6.587, 11.364], [8.491, 1.186, 18.832], [4.478, 5.066, 15.053], [9.735, 5.478, 15.858], [8.881, 3.442, 16.7], [5.771, 8.546, 10.789], [1.925, 0.446, 15.581], [8.377, 6.213, 14.853], [2.56, 7.602, 16.861], [10.388, 7.718, 18.06], [6.421, 9.379, 16.405], [4.407, 10.471, 15.363], [5.926, 9.22, 14.123], [7.972, 3.88, 18.766], [10.244, 0.667, 14.133], [1.672, 6.311, 13.813], [2.98, 6.19, 19.435], [1.956, 2.977, 17.542], [6.893, 2.352, 16.823], [8.365, 9.116, 16.992], [5.795, 4.034, 11.268], [9.951, 2.754, 12.81]]}, "structure_after_r2SCAN": {"cell_angstrom": [10.5, 10.5, 29.0], "elements": "O Si O Si O O O Si Si Si Si O O O O O O O Si O O O O O O O O Si Si O O O Si Si Si Si O O O O O Si O Si Si O O Si O O O Si Si Si O O Si O O O O O O O O O O Si Si O O Si O O O O Hf O Hf O Hf O O O O O O O Hf O O O O Hf O Hf Hf Hf Hf Hf O O O O O O O O Hf Hf O O O O O O O O Hf Hf O O Hf O Hf O O Hf O Hf O Hf O O Hf O Hf O Hf Hf O Hf O O Eu O O O O Eu Eu O U O O O O Eu O O O O Eu O U O Eu", "tags": "11100011011101111000110011011101001011001111000111100000000100000100000112211211111112122112122122112222121111211122211212222222211211212212112211111111111111111111111", "positions_angstrom": [[7.123, 4.799, 15.989], [7.342, 1.964, 13.944], [7.035, 2.332, 9.792], [8.991, 2.382, 6.105], [5.299, 9.043, 7.004], [9.316, 6.219, 5.019], [6.9, 6.824, 13.968], [10.231, 10.367, 10.106], [4.609, 7.704, 7.587], [0.394, 6.256, 12.78], [6.47, 2.632, 11.255], [3.094, 1.244, 10.668], [9.418, 9.768, 7.366], [10.012, 0.182, 11.671], [7.022, 5.494, 9.462], [4.49, 9.74, 12.15], [4.325, 5.099, 9.389], [3.86, 3.095, 7.892], [1.38, 1.75, 6.464], [6.755, 5.609, 5.011], [10.052, 7.662, 12.954], [4.616, 7.853, 9.144], [10.026, 8.776, 5.018], [5.055, 3.831, 5.752], [5.412, 1.522, 11.703], [9.094, 0.786, 9.372], [8.08, 2.36, 7.459], [5.634, 5.394, 10.341], [0.466, 4.773, 10.173], [0.896, 5.91, 11.278], [10.437, 7.407, 7.217], [7.71, 2.4, 12.324], [5.292, 5.45, 5.685], [2.692, 6.386, 6.036], [2.551, 0.755, 9.189], [8.342, 5.941, 8.645], [9.802, 5.077, 13.208], [9.74, 5.488, 9.338], [0.071, 2.704, 6.377], [8.96, 0.892, 5.4], [1.808, 4.35, 9.346], [0.406, 0.709, 15.628], [10.466, 3.418, 10.87], [3.999, 0.787, 11.965], [9.948, 10.167, 5.868], [8.339, 5.241, 7.204], [8.464, 3.611, 5.186], [7.754, 1.404, 8.707], [7.489, 9.018, 12.253], [0.328, 2.249, 16.163], [7.544, 0.369, 14.053], [4.161, 2.634, 6.37], [5.199, 0.071, 7.519], [8.218, 5.172, 5.585], [0.951, 0.298, 5.866], [2.693, 2.35, 5.698], [10.4, 7.28, 5.586], [2.547, 5.174, 7.129], [3.906, 0.121, 8.497], [9.954, 8.8, 9.731], [8.208, 7.57, 8.485], [5.4, 6.366, 7.052], [3.919, 6.022, 5.002], [6.625, 0.3, 8.227], [1.715, 1.569, 8.027], [1.287, 10.375, 9.68], [4.995, 1.237, 6.393], [9.597, 8.398, 8.216], [3.162, 4.442, 8.457], [3.12, 7.67, 6.93], [1.366, 6.71, 5.184], [3.368, 1.041, 14.979], [8.58, 2.807, 14.571], [1.772, 9.688, 23.948], [1.773, 6.19, 23.952], [8.725, 8.598, 14.971], [4.2, 4.382, 19.83], [1.77, 2.687, 23.949], [9.163, 9.496, 13.113], [0.18, 4.484, 18.222], [3.608, 0.665, 19.685], [2.157, 5.102, 16.708], [5.063, 4.2, 17.979], [5.151, 7.661, 18.042], [3.053, 2.836, 19.552], [4.177, 4.44, 21.939], [7.886, 7.084, 16.776], [9.427, 4.446, 21.938], [2.923, 7.939, 23.524], [5.05, 9.672, 20.391], [0.048, 9.578, 20.342], [9.43, 7.938, 21.939], [3.569, 2.408, 15.855], [2.92, 0.938, 23.521], [6.698, 0.941, 22.135], [1.368, 6.335, 18.092], [0.337, 9.688, 22.419], [5.588, 6.19, 22.423], [4.226, 7.891, 19.804], [10.25, 0.917, 19.655], [9.424, 0.944, 21.936], [1.452, 4.44, 22.134], [9.463, 9.692, 23.887], [9.461, 2.692, 23.889], [8.279, 6.235, 19.749], [9.465, 6.19, 23.894], [5.623, 2.898, 20.328], [4.942, 1.035, 18.386], [4.13, 8.898, 16.83], [9.497, 4.57, 19.851], [6.702, 4.441, 22.133], [5.902, 2.544, 14.282], [10.452, 2.77, 20.349], [4.344, 7.831, 15.149], [4.173, 0.939, 21.939], [7.024, 6.189, 23.952], [4.214, 9.691, 23.896], [3.251, 1.282, 13.353], [5.371, 3.585, 15.903], [8.169, 0.94, 23.52], [3.206, 9.332, 18.732], [4.214, 6.187, 23.892], [8.173, 7.939, 23.523], [1.457, 7.939, 22.133], [2.92, 4.437, 23.523], [7.021, 2.692, 23.95], [6.704, 7.938, 22.135], [5.584, 2.691, 22.422], [7.023, 9.688, 23.949], [6.671, 2.086, 18.738], [1.535, 0.993, 18.814], [5.585, 9.689, 22.424], [8.044, 8.92, 18.884], [10.088, 10.321, 16.723], [0.334, 2.69, 22.42], [5.394, 6.16, 20.27], [8.171, 4.44, 23.522], [1.448, 0.939, 22.132], [2.987, 6.306, 15.256], [0.336, 6.191, 22.423], [0.287, 6.232, 20.244], [9.488, 7.837, 19.842], [4.179, 7.945, 21.942], [4.211, 2.689, 23.891], [6.66, 5.916, 18.24], [5.564, 6.646, 11.331], [8.504, 1.19, 18.726], [4.416, 5.035, 15.056], [9.746, 5.435, 15.81], [8.904, 3.358, 16.724], [5.869, 8.621, 10.678], [1.999, 0.353, 15.59], [8.379, 6.14, 14.791], [2.479, 7.603, 16.844], [10.305, 7.695, 18.012], [6.464, 9.332, 16.42], [4.46, 10.428, 15.352], [5.954, 9.112, 14.087], [7.918, 3.843, 18.802], [10.313, 0.539, 14.14], [1.663, 6.286, 13.794], [2.93, 6.151, 19.381], [2.001, 2.964, 17.52], [6.838, 2.335, 16.827], [8.392, 9.058, 16.936], [5.833, 4.082, 11.3], [10.015, 2.634, 12.768]]}, "run_times": ["melt and quench of 2 cells with the learned potential PET-MAD, 64 runs (167 atoms): 3,577 to 6,317 s each on 4 vCPUs (AMD EPYC, Intel Xeon).", "r²SCAN relaxation in VASP, 128 runs (167 atoms): 1,064 to 16,756 s each on 16 vCPUs (AMD EPYC, Intel Xeon).", "HSE06 single point in VASP, 4 runs (167 atoms): 1,799 to 2,546 s each on 16 vCPUs (AMD EPYC)."]}